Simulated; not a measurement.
{"formula": "MgSiAsP", "space_group": "Cc", "property": "point defect", "of": {"defect": "P on As's site"}, "method": {"name": "HSE06 supercell at one k-point, with the atoms held where r²SCAN left them after a search in PBEsol, and corrected for its size", "program": "VASP 6.6.1, with our DFT code for the band gap and the permittivities, and pydefect 0.10.1 for the correction", "known_error": "This sort of defect wasn't checked systematically, but donors' levels deeper than 0.1 eV were 0.3 eV from measured ones on average, and anion vacancies' 0.5 eV."}, "notes": ["Charges from +2 to −2 were calculated, in a supercell of 48 atoms whose images lie 10.5 Å apart. There, at one mean-value k-point, away from Γ, VASP relaxed 15 defect structures with PBEsol, and then, with r²SCAN, the best at each charge that the defect held. A relaxation stops, often at its first step in the second functional, once it is predicted to gain under 4 meV more in the first or 8 meV in the second, and that gain is counted. One that runs out of steps may have up to 50 meV left. The size correction (after Kumagai and Oba) uses a static permittivity of 10.4 to 10.7 by axis.", "VASP then ran HSE06 on one of the defect's structures and on the perfect cell, with the atoms held. Those are the states that were stable in r²SCAN or might become so, and the hybrid hasn't tested any other charge. The valence-band top is the perfect cell's highest level, moved by r²SCAN's step from its k-point to the true top, and the gap of 1.9 eV is HSE06's by our DFT code.", "An electron that might trap itself beside it wasn't sought. Only the nearest neighbours are listed, so longer bonds may be left out.", "The remaining notes are on the crystal's structure and ground state.", "The gap in r²SCAN is typically 20 to 30% too narrow, by our tests."], "values": {"host_band_gap_eV": 1.86, "stable_charges": [0], "transition_levels": []}, "structure": {"cell": {"a": 8.232, "b": 8.232, "c": 6.594, "beta": 127.78}, "sites": [["Mg", "4a", 0, 0.1317, 0], ["Si", "4a", 0.0118, 0.3802, 0.4996], ["As", "4a", 0.1519, 0.1429, 0.7494], ["P", "4a", 0.1127, 0.3969, 0.2502]], "relaxed_in": "r²SCAN", "starting_structure": "a calculated one from the Open Quantum Materials Database"}, "ground_state": {"method": "r²SCAN", "program": "our DFT code", "energy_above_hull_meV_per_atom": 2, "magnetic_order": "none"}, "notes_on_the_results": {"notes": ["The defect is neutral at every Fermi level, with no level found in the gap. No positive state was found to be stable in the gap. No negative state was found to be stable in the gap.", "Counting from the valence-band top, the study from r²SCAN's energies, in the same gap, has no level in the gap.", "At a charge of 0, it has 2 Si at 2.27 Å and 2 Mg at 2.56 Å, where As had 2 Si at 2.35 Å and 2 Mg at 2.62 Å."]}, "run_times": {"this_property": ["Our DFT code, r²SCAN single point (8 atoms, 60 k-points): 7 s on 4 vCPUs (AMD EPYC).", "Our DFT code, HSE06 single point with band energies (8 atoms, 60 k-points, bands at 4 k-points): 65 s on 16 vCPUs (AMD EPYC).", "Our DFT code, r²SCAN single point with band energies (8 atoms, 5×5×5 k-mesh, bands at 4 k-points): 13 s on 4 vCPUs (AMD EPYC).", "Our DFT code, r²SCAN DFPT Γ-point phonons, permittivity and Born charges with their ground state (8 atoms, 80 k-points, further k-points of its own for the field's response): 46 s on 16 vCPUs (AMD EPYC).", "pydefect, finite-size charge corrections, 15 runs: 2 to 3 s each on 4 vCPUs, summing to 33 s.", "Its runs, timed or not, include those on the perfect crystal, and the semilocal search for the defect's structures."]}}